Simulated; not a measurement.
{"material": "amorphous SiO₂/largely crystalline HfO₂ with an oxide layer of 75% B and 25% Zr", "family": "dipole layers between amorphous silica and largely crystalline hafnia", "design": {"dopant": "B", "codopant": "Zr", "share": 25}, "added_cations_1e14_per_cm2": {"B": 5.44, "Zr": 1.81}, "method": "Learned potentials made this structure. NEP89 quenched the two films, and PET-MAD relaxed them, and then, with every mass set to 25 u, melted the middle of the stack at 5000 K, held it at 3200 K for 4.5 ps, cooled it to 1400 K in 9 ps and then to 100 K, and relaxed it. r²SCAN at 500 eV (PAW, Γ point, dipole correction) then relaxed it for up to 12 steps, towards 0.12 eV/Å. Atoms tagged 0 stayed where the potentials put them, and those tagged 2 moved as one body. The undoped stacks' and crystalline oxides' values were calculated beforehand in the DFT code, with the same PAW files. A threshold shift is the vacuum step of a blank, which is the same stack with a layer of HfO₂, less this stack's.", "check_against_measurements": "This method missed its check: for six elements, differences between mean shifts were 0.32 V off, where 0.25 was allowed and predicting no change gives 0.44. That supports a large change's direction, and not its size. The other quantities are unchecked. No measured shift was compared for B. No measured shift was compared for Zr.", "limits": "There is no silicon channel, gate metal or fixed charge, and the layer was put at the interface by hand. The potentials have no explicit long-range electrostatics. PET-MAD's energies favour large dipoles more than r²SCAN's do, so it probably exaggerates differences between layers. The slab's free faces can set its gap. The melt's height is fixed by an assumed volume for each oxide, which the added thickness mostly repeats.", "note": "This is one small glass. Its step scatters from glass to glass by 0.6 to 1.2 V, depending on the layer, so only the mean of many is a prediction. A state's shares are as the DFT code divides it among the atoms, and another division would give other shares.", "zero_of_the_shifts": "The blank only adds HfO₂ to HfO₂, which should shift nothing, yet its vacuum step lies 0.26 ± 0.05 V from that of the stack with no layer, for an unknown cause. So the zero of these shifts is unsure by about that much, and those from the blank were mostly more negative than the measured ones. This layer's mean shift is negative from the blank and positive from the stack with no layer, so the calculation doesn't show which way it moves a threshold.", "threshold_shift_of_all_cells_V": {"mean": -0.006, "standard_error": 0.083, "cells": 126, "mean_from_the_stack_with_no_layer": 0.252}, "r2SCAN": {"vacuum_step_hafnia_less_silica_eV": -0.136, "slab_gap_eV": 4.277, "highest_filled_state_shares": {"Si": 0.0, "O": 0.94, "Hf": 0.02, "B": 0.03, "Zr": 0.01}, "lowest_empty_state_shares": {"Si": 0.26, "O": 0.71, "Hf": 0.01, "B": 0.0, "Zr": 0.02}, "threshold_shift_V": -1.781, "largest_force_left_eV_per_angstrom": 0.118, "dopants": {"B": {"effective_coordination_number": 3.11, "oxygen_bond_angstrom": 1.386, "share_of_its_oxygens_on_Si": 0.18, "share_of_its_oxygens_on_Hf": 0.59}, "Zr": {"effective_coordination_number": 4.46, "oxygen_bond_angstrom": 2.046, "share_of_its_oxygens_on_Si": 0.1, "share_of_its_oxygens_on_Hf": 0.7}}, "Si_O_Si_bridges": 46, "oxygens_on_one_Si": 4, "O_O_bonds": 0}, "structure_from_the_learned_potentials": {"cell_angstrom": [10.5, 10.5, 29.0], "elements": "Si Si O O Si O Si O O O O O Si O O O Si O O O O Si O O Si O O O O O Si O O O O O O Si O O Si O O O Si O O O O O O Si O Si O O O Si O Si Si O Si Si Si Si Si O Si O Si O O O O Hf O Hf O O Hf O O Hf Hf Hf O Hf Hf O Hf O O O O O O O O Hf Hf O O O Hf Hf O Hf O O O O O Hf O O Hf Hf O O O Hf O O O O O Hf O O O Hf Hf O O O O Hf Hf Hf O O O O O O B O O O O B O B O B B O Zr O O O B Zr O", "tags": "111011001010100101001111001110011000111011100111001000000111101000000110222122221111121121111222212122212212221121122211112111211122212211212121111111111111111111111", "positions_angstrom": [[9.905, 7.584, 12.967], [10.03, 5.644, 10.916], [9.725, 7.112, 10.178], [8.092, 8.083, 7.876], [0.256, 3.1, 9.201], [8.276, 7.563, 12.839], [3.524, 4.917, 7.901], [3.116, 3.634, 6.957], [1.646, 9.754, 10.379], [4.098, 6.416, 5.41], [4.202, 3.231, 11.507], [0.769, 2.7, 5.98], [1.077, 9.891, 11.874], [2.774, 8.664, 6.379], [2.64, 6.227, 7.542], [7.658, 1.383, 9.806], [5.498, 5.743, 6.042], [0.367, 4.62, 9.919], [1.29, 6.825, 5.454], [4.812, 10.078, 5.974], [3.914, 8.48, 10.568], [4.506, 4.623, 10.72], [0.103, 6.242, 12.328], [3.639, 0.636, 10.892], [6.309, 0.128, 6.168], [5.06, 5.32, 7.548], [5.656, 8.127, 12.53], [4.296, 5.982, 11.542], [3.479, 4.621, 9.472], [6.863, 2.955, 7.611], [2.055, 2.389, 6.936], [5.185, 2.037, 9.386], [3.197, 7.646, 13.073], [10.346, 6.828, 7.795], [1.585, 2.335, 8.495], [8.13, 5.674, 8.889], [0.512, 0.815, 12.472], [7.409, 0.737, 11.282], [5.972, 1.251, 11.814], [6.619, 6.899, 5.986], [10.0, 2.036, 12.051], [10.311, 2.239, 10.486], [6.94, 7.057, 10.647], [3.594, 10.123, 8.409], [2.75, 7.057, 6.148], [8.566, 4.966, 11.261], [6.085, 4.568, 10.306], [7.466, 9.616, 11.289], [6.418, 1.572, 5.408], [9.166, 7.465, 5.554], [8.544, 1.358, 12.236], [3.431, 10.082, 6.802], [10.021, 4.987, 6.043], [7.791, 7.989, 6.268], [2.642, 0.963, 6.438], [6.151, 4.342, 5.434], [6.517, 0.387, 7.753], [4.274, 7.558, 11.886], [10.28, 8.96, 12.097], [3.246, 9.851, 9.982], [4.736, 1.811, 10.934], [9.66, 3.036, 7.964], [7.366, 5.524, 10.302], [9.029, 7.041, 8.715], [10.364, 6.546, 6.184], [6.956, 3.012, 5.978], [6.589, 1.735, 8.638], [8.534, 3.008, 5.581], [9.867, 3.431, 6.389], [10.265, 3.266, 13.072], [7.127, 8.131, 11.856], [7.341, 9.453, 5.715], [5.971, 7.378, 23.585], [8.363, 9.127, 21.578], [3.163, 0.377, 23.533], [2.931, 5.688, 19.342], [5.642, 2.128, 21.774], [9.78, 0.374, 22.064], [5.97, 0.378, 23.586], [3.114, 9.129, 21.576], [0.289, 7.386, 18.307], [9.63, 1.784, 14.774], [3.517, 1.26, 17.77], [2.638, 2.1, 19.382], [7.936, 1.314, 15.865], [7.114, 9.127, 23.163], [1.74, 7.375, 19.744], [5.432, 0.4, 18.316], [4.529, 7.378, 22.059], [4.107, 9.22, 17.805], [2.864, 9.148, 19.527], [2.027, 9.659, 13.169], [8.352, 10.084, 15.034], [5.642, 5.627, 21.773], [3.113, 2.129, 21.576], [0.721, 0.374, 23.589], [3.113, 5.631, 21.577], [6.976, 0.308, 19.766], [8.411, 3.879, 23.538], [5.541, 7.639, 18.146], [1.866, 5.625, 23.164], [5.97, 3.879, 23.587], [0.391, 9.126, 21.776], [1.618, 0.372, 19.744], [7.116, 5.627, 23.164], [1.866, 2.126, 23.164], [5.976, 2.258, 18.858], [7.115, 2.127, 23.164], [0.721, 3.876, 23.592], [3.161, 3.878, 23.532], [2.692, 1.406, 15.238], [4.31, 7.505, 19.871], [8.363, 2.129, 21.579], [2.685, 10.331, 16.423], [1.537, 9.183, 17.917], [3.163, 7.378, 23.535], [9.778, 7.375, 22.064], [4.53, 3.879, 22.06], [4.214, 5.99, 17.789], [9.355, 3.778, 19.941], [6.268, 6.261, 16.85], [8.379, 5.554, 19.47], [0.391, 5.626, 21.777], [7.06, 7.268, 19.423], [2.462, 3.608, 16.202], [9.556, 7.352, 19.958], [0.39, 2.126, 21.779], [7.94, 2.182, 19.548], [1.869, 4.001, 19.291], [4.216, 0.284, 19.984], [0.722, 7.376, 23.588], [1.867, 9.124, 23.163], [9.778, 3.875, 22.065], [1.644, 5.973, 17.644], [8.412, 7.378, 23.538], [8.412, 0.376, 23.536], [6.892, 4.19, 19.441], [8.073, 9.115, 19.445], [4.53, 0.379, 22.061], [0.104, 0.325, 18.28], [5.641, 9.128, 21.773], [9.455, 0.417, 19.94], [8.363, 5.63, 21.579], [9.484, 9.043, 18.003], [4.419, 3.899, 19.752], [6.842, 2.69, 14.959], [5.653, 2.292, 15.503], [5.839, 1.116, 16.318], [10.317, 3.947, 15.439], [6.675, 9.295, 17.852], [3.128, 8.922, 15.097], [5.34, 5.35, 17.249], [8.703, 1.558, 17.707], [2.813, 8.718, 13.822], [0.623, 10.481, 16.129], [5.622, 3.653, 18.879], [10.097, 3.064, 14.466], [0.937, 2.142, 18.001], [0.845, 4.117, 17.224], [5.503, 4.043, 17.492], [4.495, 2.906, 15.229], [9.642, 5.692, 17.916], [3.188, 2.631, 15.587], [10.19, 10.127, 14.476], [10.368, 8.053, 14.424]]}, "structure_after_r2SCAN": {"cell_angstrom": [10.5, 10.5, 29.0], "elements": "Si Si O O Si O Si O O O O O Si O O O Si O O O O Si O O Si O O O O O Si O O O O O O Si O O Si O O O Si O O O O O O Si O Si O O O Si O Si Si O Si Si Si Si Si O Si O Si O O O O Hf O Hf O O Hf O O Hf Hf Hf O Hf Hf O Hf O O O O O O O O Hf Hf O O O Hf Hf O Hf O O O O O Hf O O Hf Hf O O O Hf O O O O O Hf O O O Hf Hf O O O O Hf Hf Hf O O O O O O B O O O O B O B O B B O Zr O O O B Zr O", "tags": "111011001010100101001111001110011000111011100111001000000111101000000110222122221111121121111222212122212212221121122211112111211122212211212121111111111111111111111", "positions_angstrom": [[9.948, 7.522, 12.971], [10.044, 5.621, 10.896], [9.732, 7.096, 10.172], [8.092, 8.083, 7.876], [0.259, 3.092, 9.197], [8.322, 7.534, 12.835], [3.524, 4.917, 7.901], [3.116, 3.634, 6.957], [1.708, 9.65, 10.378], [4.098, 6.416, 5.41], [4.232, 3.214, 11.514], [0.769, 2.7, 5.98], [1.124, 9.821, 11.863], [2.774, 8.664, 6.379], [2.64, 6.227, 7.542], [7.665, 1.366, 9.794], [5.498, 5.743, 6.042], [0.386, 4.61, 9.892], [1.29, 6.825, 5.454], [4.812, 10.078, 5.974], [4.042, 8.482, 10.522], [4.537, 4.59, 10.702], [0.133, 6.188, 12.304], [3.641, 0.623, 10.891], [6.309, 0.128, 6.168], [5.06, 5.32, 7.548], [5.692, 8.104, 12.552], [4.362, 5.976, 11.477], [3.493, 4.586, 9.463], [6.863, 2.955, 7.611], [2.055, 2.389, 6.936], [5.187, 2.02, 9.39], [3.18, 7.604, 12.951], [10.346, 6.828, 7.795], [1.585, 2.335, 8.495], [8.13, 5.674, 8.889], [0.571, 0.762, 12.394], [7.435, 0.707, 11.27], [5.993, 1.214, 11.799], [6.619, 6.899, 5.986], [10.04, 1.98, 12.035], [10.31, 2.224, 10.467], [6.957, 7.024, 10.669], [3.594, 10.123, 8.409], [2.75, 7.057, 6.148], [8.59, 4.927, 11.237], [6.112, 4.522, 10.275], [7.492, 9.584, 11.277], [6.418, 1.572, 5.408], [9.166, 7.465, 5.554], [8.579, 1.315, 12.216], [3.431, 10.082, 6.802], [10.021, 4.987, 6.043], [7.791, 7.989, 6.268], [2.642, 0.963, 6.438], [6.151, 4.342, 5.434], [6.517, 0.387, 7.753], [4.338, 7.541, 11.848], [10.331, 8.893, 12.094], [3.295, 9.824, 9.981], [4.749, 1.788, 10.944], [9.66, 3.036, 7.964], [7.38, 5.496, 10.304], [9.029, 7.041, 8.715], [10.364, 6.546, 6.184], [6.956, 3.012, 5.978], [6.589, 1.735, 8.638], [8.534, 3.008, 5.581], [9.867, 3.431, 6.389], [10.335, 3.196, 13.059], [7.162, 8.104, 11.873], [7.341, 9.453, 5.715], [6.098, 7.183, 23.541], [8.491, 8.932, 21.534], [3.291, 0.182, 23.488], [3.076, 5.509, 19.308], [5.769, 1.933, 21.73], [9.908, 0.179, 22.019], [6.098, 0.183, 23.541], [3.241, 8.934, 21.531], [0.436, 7.207, 18.277], [9.743, 1.673, 14.737], [3.653, 1.088, 17.729], [2.776, 1.918, 19.352], [8.045, 1.186, 15.844], [7.242, 8.932, 23.118], [1.878, 7.199, 19.716], [5.581, 0.221, 18.272], [4.656, 7.183, 22.014], [4.258, 9.049, 17.736], [3.016, 8.96, 19.481], [2.043, 9.612, 13.192], [8.483, 9.974, 14.996], [5.769, 5.432, 21.729], [3.24, 1.934, 21.532], [0.849, 0.179, 23.544], [3.24, 5.436, 21.532], [7.108, 0.117, 19.723], [8.539, 3.684, 23.493], [5.693, 7.449, 18.066], [1.994, 5.43, 23.119], [6.098, 3.684, 23.543], [0.519, 8.931, 21.731], [1.759, 0.182, 19.713], [7.243, 5.432, 23.119], [1.994, 1.93, 23.119], [6.104, 2.073, 18.839], [7.243, 1.932, 23.119], [0.848, 3.681, 23.547], [3.289, 3.682, 23.487], [2.853, 1.225, 15.171], [4.457, 7.325, 19.807], [8.49, 1.934, 21.535], [2.829, 10.178, 16.394], [1.691, 9.007, 17.872], [3.29, 7.183, 23.49], [9.906, 7.18, 22.019], [4.657, 3.684, 22.015], [4.353, 5.798, 17.753], [9.493, 3.583, 19.891], [6.367, 6.063, 16.747], [8.519, 5.361, 19.425], [0.518, 5.43, 21.732], [7.206, 7.067, 19.332], [2.575, 3.405, 16.17], [9.688, 7.159, 19.911], [0.518, 1.931, 21.734], [8.07, 2.003, 19.513], [2.009, 3.825, 19.259], [4.354, 0.096, 19.931], [0.85, 7.18, 23.544], [1.995, 8.929, 23.118], [9.906, 3.68, 22.02], [1.804, 5.801, 17.618], [8.539, 7.183, 23.494], [8.54, 0.181, 23.492], [7.027, 4.022, 19.367], [8.21, 8.931, 19.397], [4.658, 0.184, 22.016], [0.253, 0.156, 18.267], [5.768, 8.933, 21.728], [9.578, 0.23, 19.895], [8.49, 5.434, 21.534], [9.636, 8.865, 17.972], [4.56, 3.718, 19.706], [6.982, 2.589, 14.939], [5.786, 2.185, 15.462], [5.967, 0.997, 16.276], [10.438, 3.821, 15.438], [6.825, 9.112, 17.797], [3.271, 8.794, 15.028], [5.456, 5.149, 17.185], [8.834, 1.392, 17.668], [2.866, 8.644, 13.774], [0.766, 10.352, 16.114], [5.755, 3.467, 18.832], [10.198, 2.963, 14.453], [1.076, 1.966, 17.986], [0.987, 3.957, 17.215], [5.617, 3.841, 17.44], [4.619, 2.766, 15.153], [9.8, 5.507, 17.879], [3.32, 2.463, 15.53], [10.325, 10.037, 14.473], [10.462, 7.958, 14.414]]}, "run_times": ["melt and quench of 2 cells with the learned potential PET-MAD, 64 runs (165 atoms): 2,003 to 8,393 s each on 4 vCPUs (AMD EPYC, Intel Xeon).", "r²SCAN relaxation, 128 runs (165 atoms): 113 to 844 s each on 16 vCPUs (AMD EPYC, Intel Xeon).", "HSE06 single point, 4 runs (165 atoms): 447 to 680 s each on 16 vCPUs (AMD EPYC, Intel Xeon)."]}